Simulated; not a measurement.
{"formula": "Na3PtGa3O8", "space_group": "R-3m", "property": "effective masses", "method": {"name": "r²SCAN without spin–orbit coupling or phonons, as the bare bands' conductivity masses, averaged over each edge's carriers at 300 K", "program": "The DFT code and BoltzTraP2 26.3.1"}, "notes": ["A carrier's mass is the harmonic mean over directions.", "The distance to the next band is the least at one k-point, among the states within 0.1 eV of the edge.", "Spin–orbit coupling on its heavy atoms can change the masses markedly.", "Values are capped at 50 mₑ. A heavier mass is only rough, and the interpolation's noise can make it far too light.", "Coordinates of k are in the reciprocal axes of the conventional cell.", "The remaining notes are on the crystal's structure and ground state.", "In our tests on compounds of Rh, Ir, Pd, Pt or Au with oxygen or a halogen, the gap in r²SCAN was typically 30 to 50% narrower than HSE06's, which may itself be too wide.", "With spin–orbit coupling a gap in r²SCAN is usually too narrow, so it needn't be nearer the real one than the gap without."], "caution": "Some of these results are doubtful; see the notes after them.", "structure": {"cell": {"a": 5.996, "c": 16.063}, "sites": [["Na", "9d", 0.5, 0, 0.5], ["Pt", "3a", 0, 0, 0], ["Ga", "9e", 0.5, 0, 0], ["O", "6c", 0, 0, 0.2672], ["O", "18h", 0.1657, 0.8343, 0.6029]], "relaxed_in": "r²SCAN", "starting_structure": "a calculated one from the Alexandria database"}, "values": {"electron_mass_mₑ": 0.94, "electron_masses_by_direction_mₑ": {"in the ab plane": 0.76, "along c": 1.8}, "electron_density_of_states_mass_mₑ": 2.0, "effective_density_of_conduction_states_at_300_K_per_cm3": 7.3e+19, "conduction_bottom_at": "zone-boundary point k = (0, 0.5, 1)", "distance_to_the_next_conduction_band_eV": 0.84, "hole_mass_mₑ": 6.7, "hole_masses_by_direction_mₑ": {"in the ab plane": 4.6, "along c": "over 50"}, "hole_density_of_states_mass_mₑ": 15, "effective_density_of_valence_states_at_300_K_per_cm3": 1.4e+21, "valence_top_at": "Γ", "distance_to_the_next_valence_band_eV": 0.0}, "ground_state": {"method": "r²SCAN", "program": "dft", "energy_above_hull_meV_per_atom": 0, "magnetic_order": "none"}, "notes_on_the_results": {"notes": ["Holes, whose edge lies at Γ: 4.62 mₑ in the ab plane and 82 along c, with a harmonic mean of 6.74. Their density-of-states mass, with all bands and valleys, is 14.7 mₑ. Two bands meet at the edge, to within 5 meV."], "on_the_method": {"known_error": "We have no test on bands as narrow as its holes', whose masses depend strongly on the functional, and whose real carriers often hop as small polarons."}}, "run_times": {"this_property": ["r²SCAN single point with band energies (15 atoms, 4×4×4 k-mesh, bands at 44 k-points): 20 s on 4 vCPUs (Intel Xeon).", "r²SCAN single point with band energies, 4 runs (15 atoms, 4×4×4 k-mesh): from 13 s (bands at 254 k-points) to 15 s (bands at 320 k-points) on 16 vCPUs (Intel Xeon), summing to 55 s.", "BoltzTraP2, band interpolation and Boltzmann transport (15 atoms, 4 bands, 533 irreducible k-points): 6 s on 4 vCPUs (AMD EPYC).", "Together these used 16 vCPU-minutes."]}}